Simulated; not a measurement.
{"formula": "RaSrMn2O6", "space_group": "P6_3/mmc", "property": "magnetocrystalline anisotropy and orbital moments", "method": {"name": "r²SCAN with spin–orbit coupling, in the projected form, by second variation", "program": "dft", "known_error": "On insulators with first-row d³ or high-spin d⁵ ions in our tests, it missed the measured anisotropy by up to 0.35 meV per magnetic atom. On eight of those in the DFT code, second variation missed by up to 0.13 meV, which was half of that crystal's measured value, and gave the wrong sign for one with a tiny anisotropy. r²SCAN has no unique form for spins that can tilt. On 60 random magnets with small cells, in the DFT code but with older PAW data and coarser k-meshes, the spin–orbit part in its multicollinear form, which we trust less, differed from the projected form's by a median of 21%, and had the other sign for 6. In the projected form, second variation came within 10% of self-consistent runs for 56 of the 58 of those that had both."}, "notes": ["These values belong to the calculated collinear order, which may well not be the real one, and another order would have others.", "Spin–orbit coupling is added to the collinear state by second variation. In r²SCAN the spin moments within atomic spheres are Mn ±2.45 μB. This calculation leaves out the U, so its moments and gap differ from the ground state's. Without spin–orbit coupling, and on a rough k-mesh, the gap is about 2.3 eV.", "The anisotropy is for 0 K, and includes the dipolar energy. We haven't tested the orbital moments against measurements.", "An element's sites are numbered as they come in the structure.", "The remaining notes are on the crystal's structure and ground state.", "Nearly all the compounds of Ra from which the hull is built are copies of like elements' compounds, so a missing competing phase is likelier than usual.", "In our tests on oxides, the gap in r²SCAN with a U missed measured ones by 0.5 eV on average, and was about as often too wide as too narrow.", "r²SCAN+U can choose the wrong magnetic order, or give one to a crystal that really has none."], "caution": "Some of these results are doubtful; see the notes after them.", "values": {"anisotropy_constant_MJ_per_m3": 0.051, "anisotropy_energy_meV_per_magnetic_atom": 0.02, "easy_axis": "c", "direction_is_clear_of_the_known_error": false, "orbital_moments_μB": {"spins along c": {"Mn": -0.009, "O2": -0.002}, "spins along a": {"Mn": -0.012, "O2": -0.002}}}, "structure": {"cell": {"a": 5.64, "c": 9.128}, "sites": [["Ra", "2a", 0, 0, 0], ["Sr", "2c", "1/3", "2/3", 0.25], ["Mn", "4f", "1/3", "2/3", 0.6113], ["O", "6g", 0.5, 0, 0], ["O", "6h", 0.812, 0.624, 0.25]], "relaxed_in": "r²SCAN+U (U = 1.7 eV on Mn)", "starting_structure": "a guess, made by putting other elements into another crystal's structure, with its cell estimated from like compounds, by learned potentials and a fit to DFT's volumes"}, "ground_state": {"method": "r²SCAN+U", "program": "dft", "energy_above_hull_meV_per_atom": 31, "magnetic_order": "antiferromagnetic"}, "notes_on_the_results": {"notes": ["In the calculated order, spins are parallel out to 2.53 Å, and opposed in all of the Mn–Mn pairs at 3.84 Å. The real crystal's pattern can be another.", "The easy axis comes out as c. Spins at right angles to it, along a, cost 0.0201 meV per magnetic atom more, so K = 0.051 MJ/m³, to within about 0.009 from the k-points and their smearing. K is less than semilocal functionals usually miss by in an insulator, so which direction is easier isn't settled.", "In meV per magnetic atom, the energy along a less that along c is made of −0.0007 from spin–orbit coupling in second variation and +0.0207 from the dipolar fields between the atoms (without a sample's shape). Half the change in each element's spin–orbit energy is Ra +0.0283, Sr +0.0026, Mn −0.0289, O −0.0001. That splits what two elements cause together equally between them, and would add up to the first part if second order were exact.", "Orbital moments are means over a site's atoms, projected on orthogonalised (Löwdin) atomic orbitals, in second variation, and positive where parallel to the atom's spin.", "The elements' parts nearly cancel, so second variation may be far off a self-consistent result.", "The dipolar part is summed over the spin density of the run without spin–orbit coupling. It leaves out each atom's field on itself, taking an atom to be all the points that lie nearest to it. With touching spheres as the atoms, it would be +0.0183 meV per magnetic atom, in place of +0.0207.", "In its projected form, r²SCAN sees the spin density only along the direction that is being tested, so a tilt of the spins away from that direction has no exchange field.", "By the DFT code's own check, second variation's spin–orbit part may be off even in sign, through terms of higher order in the coupling or too coarse a k-mesh.", "The finest k-mesh has 384 points, with a smearing of 0.05 eV. The directions are compared by their free energies at that smearing. The PAW data and the cutoff, of 594 eV, are the defaults of the DFT code."]}, "run_times": {"this_property": ["r²SCAN single point (20 atoms, 48 k-points, spin-polarised): 21 s on 4 vCPUs (Intel Xeon).", "NumPy and SciPy, dipolar sum over the spin density: 19 s on 4 vCPUs (Intel Xeon).", "r²SCAN single point with force-theorem magnetic anisotropy, continued from the converged state (20 atoms, 48 k-points, 384-point k-mesh for the non-self-consistent bands, spin-polarised): 2.9 min on 4 vCPUs (Intel Xeon).", "Together these used 14 vCPU-minutes."]}}